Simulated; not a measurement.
{"formula": "TlZnCrSe3", "space_group": "P2_1/m", "property": "magnetic ground state among collinear orders", "method": {"name": "r²SCAN", "program": "dft", "known_error": "On insulators without a U in our tests, it told rightly whether a magnet has a net moment or is an antiferromagnet in 124 of 135, missed measured ordered moments by 0.4 μB on average, and gave an order to 9 of 22 that really have none. Its competing phases and elements may have used any of our builds. Put on one zero, their energies agreed within 0.13 meV per atom in nine of ten, but about one magnetic run in fifty ended in another state."}, "notes": ["The moments are spins alone, and a site's is that within a sphere whose radius is about 0.4 of its atom's shortest bond.", "A label such as Se1 counts that element's sites, in the structure's order.", "The values with spin–orbit coupling rest on a further run, with no atom moved and the spins started along c. All the others leave it out."], "caution": "Some of these results are doubtful; see the notes after them.", "values": {"magnetic_order": "antiferromagnetic", "kind_of_order_is_decided_in_this_method": true, "net_moment_μB_per_formula_unit": 0.0, "site_moments_μB": {"Cr": [2.97, -2.97], "Se1": [0.05, -0.05], "Se2": [0.13, -0.13]}, "with_spin_orbit": {"sizes_of_spin_moments_μB": {"Cr": 2.97}}, "without_it_on_the_same_k_points": {"sizes_of_spin_moments_μB": {"Cr": 2.97}}, "list_of_orders": [{"order": "the ground state's order (spins opposed in none of the Cr–Cr pairs at 3.69 Å, all at 7.27 Å and none at 7.47 Å)", "energy_meV_per_magnetic_atom": -1.5}, {"order": "spins opposed in none of the Cr–Cr pairs at 3.69 Å, all at 7.27 Å and all at 7.47 Å", "energy_meV_per_magnetic_atom": -1.4}, {"order": "parallel spins", "energy_meV_per_magnetic_atom": 0}, {"order": "spins opposed in none of the Cr–Cr pairs at 3.69 Å, none at 7.27 Å and all at 7.47 Å", "energy_meV_per_magnetic_atom": 0.3}, {"order": "spins opposed in all of the Cr–Cr pairs at 3.69 Å, all at 7.27 Å and all at 7.47 Å", "energy_meV_per_magnetic_atom": 36}]}, "structure": {"cell": {"a": 8.439, "b": 3.868, "c": 9.641, "beta": 110.74}, "sites": [["Tl", "2e", 0.221, 0.25, 0.2385], ["Zn", "2e", 0.0813, 0.25, 0.6094], ["Cr", "2e", 0.6694, 0.25, 0.1388], ["Se", "2e", 0.1241, 0.25, 0.869], ["Se", "2e", 0.5312, 0.25, 0.8634], ["Se", "2e", 0.7691, 0.25, 0.4431]], "relaxed_in": "r²SCAN", "starting_structure": "a calculated one from the Alexandria database"}, "ground_state": {"method": "r²SCAN", "program": "dft", "energy_above_hull_meV_per_atom": 48}, "notes_on_the_results": {"notes": ["By their coarse meshes of k-points, the list's energies can be several meV off.", "Spins are parallel out to 6.60 Å, and opposed in all of the Cr–Cr pairs at 7.25 Å and in none at 7.47 Å. The spins form alternating (1 0 −1) layers, 7.4 Å apart.", "This is the lowest state found from 11 collinear starts. The list's distances and energies, per Cr, are from rougher runs with fewer k-points, on the structure relaxed from parallel spins. With the two compared states relaxed and with the full k-points, this state lies 1.4 meV per Cr below parallel spins. The list leaves out further states, from +17.7 up.", "Without a U, the gap in r²SCAN of a compound with moments on an open d shell can be several times too narrow."]}}